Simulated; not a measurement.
{"formula": "Pt7Ag4", "space_group": "C2/m", "property": "relaxed structure and formation energy", "method": {"name": "r²SCAN", "program": "our DFT code", "known_error": "On alloys and other crystals with few anions or none in our tests, it missed measured formation enthalpies by 0.05 eV per atom and volumes by 1.5% on average. Its competing phases and elements may have used any of our builds. Put on one zero, their energies agreed within 0.13 meV per atom in nine of ten, but about one magnetic run in fifty ended in another state."}, "notes": ["A learned potential took the relaxation's first steps, and DFT finished it. No distortion of lower symmetry was looked for, except any that an order of spins or orbitals brings, so the crystal may be unstable against one.", "The values with spin–orbit coupling rest on a further run, with no atom moved. All the others leave it out. In our tests on six compounds, our DFT code and VASP differed by 0.01 eV per atom on average in the coupling's effect on the formation energy.", "The hull is built from a list of measured and predicted phases of these elements, in the same method. Most of those were relaxed by a learned potential and then loosely by DFT, which in a few left the potential's cell as it was.", "In our tests the cohesive energies of 22 transition metals missed by 0.4 eV per atom on average, and a compound carries its elements' errors in proportion.", "The states at the Fermi level are averaged over about 0.1 eV.", "A label such as Pt1 counts that element's sites, in the structure's order.", "The formation energy is relative to fcc Pt and fcc Ag.", "Our list of phases has no other structure of this formula, so none was compared."], "values": {"formation_energy_eV_per_atom": -0.034, "energy_above_hull_meV_per_atom": 26, "cohesive_energy_eV_per_atom": 4.69, "band_gap_eV": 0.0, "states_at_fermi_level_per_eV_per_atom": 0.74, "unenhanced_sommerfeld_coefficient_mJ_per_K2_per_mol_of_atoms": 1.74, "density_g_per_cm3": 17.1, "volume_Å3_per_atom": 15.86, "magnetic_order": "none", "formation_energy_with_spin_orbit_eV_per_atom": -0.021, "band_gap_with_spin_orbit_eV": 0.0, "states_at_fermi_level_with_spin_orbit_per_eV_per_atom": 0.77, "dimensions_of_bonding": 3, "is_polar": false, "nearest_neighbours_Å": {"Ag–Ag": 2.73, "Pt–Pt": 2.74}, "neighbours": {"Pt1": "8 Pt (2 at 2.77, 4 at 2.78 and 2 at 2.85 Å) and 4 Ag at 2.85 Å [cuboctahedron]", "Pt2": "8 Pt (6 at 2.77, 1 at 2.85 and 1 at 2.96 Å) and 4 Ag (2 at 2.88 and 2 at 2.89 Å) [cuboctahedron]", "Pt3": "7 Pt at 2.74 to 2.96 Å and 5 Ag (2 at 2.82, 1 at 2.86 and 2 at 2.87 Å) [cuboctahedron]", "Pt4": "11 Pt (10 at 2.76 to 2.78 and 1 at 3.16 Å) and 1 Ag at 2.83 Å [cuboctahedron]", "Ag1": "7 Ag at 2.73 to 2.90 Å and 5 Pt (2 at 2.82, 1 at 2.86 and 2 at 2.89 Å) [cuboctahedron]", "Ag2": "5 Ag (1 at 2.73, 2 at 2.77 and 2 at 2.87 Å) and 7 Pt at 2.83 to 2.88 Å [cuboctahedron]"}, "lowest_mixture_of_other_formulas": [{"formula": "PtAg", "space_group": "R-3m", "share_of_atoms": 0.727, "formation_energy_eV_per_atom": -0.082, "structure_is_from": "the Materials Project"}, {"formula": "Pt", "share_of_atoms": 0.273}], "energy_above_that_mixture_meV_per_atom": 26}, "structure": {"cell": {"a": 18.634, "b": 2.774, "c": 7.003, "beta": 105.44}, "sites": [["Pt", "2a", 0, 0, 0], ["Pt", "4i", 0.0813, 0, 0.7084], ["Pt", "4i", 0.1841, 0, 0.4504], ["Pt", "4i", 0.4485, 0, 0.6465], ["Ag", "4i", 0.2777, 0, 0.1867], ["Ag", "4i", 0.3618, 0, 0.9218]], "relaxed_in": "r²SCAN", "before_relaxation": {"source": "a calculated one from the Alexandria database", "space_group": "C2/m", "cell": {"a": 18.843, "b": 2.799, "c": 7.066, "beta": 105.86}, "sites": [["Pt", "2a", 0, 0, 0], ["Pt", "4i", 0.0804, 0, 0.7059], ["Pt", "4i", 0.1841, 0, 0.4496], ["Pt", "4i", 0.4484, 0, 0.6469], ["Ag", "4i", 0.2783, 0, 0.188], ["Ag", "4i", 0.362, 0, 0.922]]}}, "notes_on_the_results": {"notes": ["The relaxed crystal is itself among the listed phases, one from Alexandria.", "No lower state came from starting with parallel or opposed spins."]}, "run_times": {"relaxation_and_ground_state": ["The learned potential PET-MAD, first guess at the structure, which DFT may not use (11 atoms): 15 s on 4 vCPUs (Intel Xeon).", "Our DFT code, r²SCAN single point, 15 runs (11 atoms): from 17 s (60 k-points, spin-polarised) to 3.4 min (225 k-points, spin-polarised, light settings) on 4 vCPUs, summing to 12 min.", "Our DFT code, r²SCAN relaxation, 2 runs (11 atoms): 42 s (225 k-points, 6 steps) and 72 s (560 k-points, 4 steps) on 4 vCPUs (Intel Xeon Platinum 8488C).", "Our DFT code, r²SCAN single point with band energies (11 atoms, 320 k-points, bands at 363 k-points): 50 s on 4 vCPUs (Intel Xeon Platinum 8488C).", "Our DFT code, r²SCAN single point with density of states (11 atoms, 144 k-points, 1,152-point k-mesh for the density of states): 2.3 min on 4 vCPUs (AMD EPYC 7R43).", "Our DFT code, r²SCAN+SOC single point with density of states (11 atoms, 144 k-points, 1,152-point k-mesh for the density of states): 41 s on 16 vCPUs (AMD EPYC 9R45).", "Together these used 80 vCPU-minutes."]}}